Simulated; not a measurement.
{"what": "The least recoil energy that knocks HfCl₃ off a surface, as in sputtering and in the ion step of plasma atomic layer etching", "surface": "bare monoclinic HfO₂(-111), then modified (O replaced by 2 Cl: 7 in the cell, or 5.3 per nm²)", "kick": "It's given to the group HfCl₃, led by its Hf, along the outward normal. All its atoms get the same velocity, whereas a real collision usually hits one. Of a recoil of the Hf alone, only 63% would be the motion of the group as a whole, so its threshold could be quite different.", "series": "Other records change the material, its ending, the modifier, its coverage, the kicked atoms or the angle.", "method": "Born–Oppenheimer molecular dynamics in plane-wave PAW DFT, with r²SCAN in VASP, a cutoff of 400 eV and no dipole correction. It has Γ alone, Gaussian smearing of 0.08 eV, whose free energy it follows, and the PAW files Cl, Hf_pv and O.", "search": "The kicked atoms are given one common velocity, and the rest start still, at 0 K. Velocity Verlet moves them on VASP's forces, with no thermostat and a time step that keeps each move under about 0.1 Å. As bonds stretch, the electrons are solved again from spin-polarised starts, and a lower state is taken. A trial near the threshold then goes back to about where that state became the lower. The energy that it still gains is added to the outward motion of the kicked atoms and their ligands. A trial ends once the leading atom has turned back, or has come clear, with whatever it carries, by 2.5 Å more than the covalent radii's sum and at least 4 Å, or by 0.8 Å less once it's over the whole slab and pulled by under 0.2 eV/Å. One that does neither in 1.6 ps or 700 steps, or that nears the slab's next image, counts as not leaving. One that is clear counts as leaving if it has energy to spare. That is its kinetic energy along the normal, less the binding that remains and the numerical drift of the total energy, of which a hot molecule, or one with atoms that weren't kicked, is charged only its rise's share. The binding comes from the slab and the fragment calculated apart, each neutral and as it stands. Kicks are tried until one that takes it off and one that doesn't lie within 6%. That assumes that a stronger kick never does less, which can fail where the atom runs into others or can take them with it. Where that seemed likely, a weaker kick was tried too.", "limits": "This is one site and one direction, and counts only the first flight. What leaves is taken to be neutral, and the electrons stay in their lowest state that was found. Their total spin is free to change, which a real flight may be too quick for, and would then cost more. There are no vibrations, which would spread the threshold, and no spin–orbit coupling, which would lower it for a heavy open-shell atom. It isn't the ion energy at which sputtering begins, since an ion passes on only part of its energy, and that has to be turned outwards.", "check_against_measurements": "Three thresholds in r²SCAN were checked against electron-beam damage. A threshold's largest part is the energy to free an atom, which was checked by 24 elements' cohesive energies, without zero-point or spin–orbit terms. In r²SCAN those are a mean of 0.36 eV (6%) off, and the differences between elements 0.51 eV (25%), of which 94% have the right sign. The three thresholds meet the marks that were set beforehand, and those differences miss theirs, of 20%. Neither check has a surface of this sort, so it's unchecked.", "slab": "Hf₃₆Cl₁₄O₆₅, over 131 Å². The slab was cut from the bulk crystal, with 3 trilayers, of which the lowest is held. Its back is bare and relaxed. The modified layer is the lowest, in r²SCAN+rVV10 in our DFT code, of those that learned potentials proposed after 13,600 trial structures. A plasma leaves a layer that is less ordered, and often thicker. Its lattice is r²SCAN+rVV10's, from our DFT code. Its free atoms were relaxed in r²SCAN in VASP, to a largest force of 0.04 eV/Å.", "threshold_in_r²SCAN": {"eV": 1.62, "between_eV": [1.606, 1.694], "found": "where the spare energy vanishes, by interpolation", "the_Hf_leaves_just_above_it_as": "HfCl₄"}, "the_kicked_atoms": {"about": "In r²SCAN, before the kick. Bonds are judged by distance, up to 1.25 times the covalent radii's sum, but none is counted between a compound's cations, and only one for an H on a non-metal. Bader's charges scatter by about 0.1 e between like atoms.", "kicked_mass_Da": 284.8, "depth_of_the_Hf_under_the_highest_atom_Å": 1.59, "bonds_to_the_rest_Å": {"Hf–Cl": [2.6, 2.65, 2.7]}, "bonds_within_the_group_Å": {"Hf–Cl": [2.31, 2.32, 2.33]}, "Bader_charges_e": {"the_kicked_Hf": 2.37, "the_whole_group": 0.62, "mean_of_the_atoms_that_hold_it": {"Cl": -0.67}}, "the_slab's_gap_on_these_k_points_eV": 3.77}, "frozen_removal_energy": {"about": "The energy to take the kicked atoms far away with every atom frozen, theirs and the slab's, as single points on the r²SCAN structure. The slab and the free atoms are each neutral, and each the lowest that a few starting spins led to. The other methods start from r²SCAN's electronic states, and only rVV10 has long-range dispersion. Nothing relaxes, so it's more than a desorption energy.", "eV": {"r²SCAN": 6.36, "r²SCAN+rVV10": 6.7, "PBEsol": 6.22, "RPBE": 5.26, "HSE06": 6.36}, "the_methods": "agree that it costs energy", "spread_eV": 1.44, "spread_%_of_r²SCAN's": 22.7, "moments_in_r²SCAN_μB": {"free HfCl₃": 1, "the slab that is left": 1.0}}, "trials_in_r²SCAN": [{"kick_eV": 1.606, "outcome": "HfCl₄ comes clear, but would fall back", "after_fs": 809, "steps_calculated": 271, "highest_rise_of_the_group's_centre_Å": 2.35, "kinetic_energy_along_the_normal_eV": 0.1, "binding_that_remains_eV": 0.09, "spare_eV": -0.01, "drift_of_the_total_energy_%_of_the_kick": 8.6}, {"kick_eV": 1.694, "outcome": "HfCl₄ leaves", "after_fs": 758, "steps_calculated": 254, "highest_rise_of_the_group's_centre_Å": 2.5, "kinetic_energy_along_the_normal_eV": 0.13, "binding_that_remains_eV": 0.06, "spare_eV": 0.05, "drift_of_the_total_energy_%_of_the_kick": 8.0}, {"kick_eV": 1.787, "outcome": "HfCl₄ leaves", "after_fs": 470, "steps_calculated": 158, "highest_rise_of_the_group's_centre_Å": 1.91, "kinetic_energy_along_the_normal_eV": 0.17, "binding_that_remains_eV": 0.14, "spare_eV": 0.02, "drift_of_the_total_energy_%_of_the_kick": 4.2}, {"kick_eV": 2.399, "outcome": "HfCl₄ leaves", "after_fs": 368, "steps_calculated": 124, "highest_rise_of_the_group's_centre_Å": 2.29, "kinetic_energy_along_the_normal_eV": 0.43, "binding_that_remains_eV": 0.06, "spare_eV": 0.35, "drift_of_the_total_energy_%_of_the_kick": 3.8}, {"kick_eV": 3.314, "outcome": "HfCl₄ leaves", "after_fs": 332, "steps_calculated": 112, "highest_rise_of_the_group's_centre_Å": 2.86, "kinetic_energy_along_the_normal_eV": 0.84, "binding_that_remains_eV": 0.06, "spare_eV": 0.75, "drift_of_the_total_energy_%_of_the_kick": 3.5}, {"kick_eV": 5.523, "outcome": "HfCl₄ leaves", "after_fs": 155, "steps_calculated": 53, "highest_rise_of_the_group's_centre_Å": 2.22, "kinetic_energy_along_the_normal_eV": 2.37, "binding_that_remains_eV": 0.12, "spare_eV": 2.22, "drift_of_the_total_energy_%_of_the_kick": 1.4}, {"kick_eV": 9.205, "outcome": "HfCl₄ leaves", "after_fs": 137, "steps_calculated": 49, "highest_rise_of_the_group's_centre_Å": 2.73, "kinetic_energy_along_the_normal_eV": 5.01, "binding_that_remains_eV": 0.08, "spare_eV": 4.86, "drift_of_the_total_energy_%_of_the_kick": 1.3}], "the_slowest_flight_that_left": {"about": "In r²SCAN, after the kick of 1.694 eV. The rise, the kinetic energy and the pull are along the normal, for the centre of mass of the kicked atoms with any ligands that hung on them, less any that have broken away. Their moment is that within the PAW spheres, which hold only part of it.", "columns": ["fs", "rise_Å", "kinetic_energy_eV", "the_cell's_potential_energy_eV", "pull_back_eV_per_Å", "moment_μB"], "rows": [[53.04, 0.52, 1.0, 0.58, 2.12, 0.0], [155.04, 1.01, 0.11, 1.11, 0.21, 0.0], [371.03, 1.5, 0.1, 1.17, 0.72, 0.0], [572.03, 2.01, 0.09, 1.1, -0.1, 0.0]], "hardest_pull_eV_per_Å": 2.28, "at_a_rise_of_Å": 0.69, "as_HfCl₄_comes_clear": {"angle_from_the_normal_deg": 21, "kinetic_energy_of_its_sideways_motion_eV": 0.02, "kinetic_energy_of_its_rotation_and_vibration_eV": 0.11, "kinetic_energy_of_the_slab_eV": 0.25, "largest_move_of_an_atom_of_the_slab_Å": 0.55}}, "tests_of_the_method": {"The frozen removal energy in r²SCAN on a shifted 2×2 mesh": {"eV": 6.37, "difference_eV": 0.01, "difference_%": 0.2}}, "structure": {"about": "In Å, with atoms counted from 0.", "cell": [[11.87, 0.0, 0.0], [-4.945, 11.033, 0.0], [0.0, 0.0, 27.3]], "symbols": ["O", "O", "O", "O", "O", "O", "O", "O", "O", "Hf", "Hf", "Hf", "O", "O", "O", "Hf", "Hf", "Hf", "Hf", "Hf", "Hf", "O", "O", "O", "Hf", "Hf", "Hf", "O", "O", "O", "O", "O", "O", "O", "O", "O", "O", "O", "O", "O", "O", "O", "O", "O", "O", "Hf", "Hf", "Hf", "O", "O", "O", "Hf", "Hf", "Hf", "Hf", "Hf", "Hf", "O", "O", "O", "Hf", "Hf", "Hf", "O", "O", "O", "O", "O", "O", "O", "O", "O", "O", "O", "O", "O", "O", "O", "O", "O", "Hf", "Hf", "Hf", "O", "O", "O", "Hf", "Hf", "Hf", "Hf", "Hf", "Hf", "O", "O", "Hf", "Hf", "Hf", "O", "O", "O", "O", "Cl", "Cl", "Cl", "Cl", "Cl", "Cl", "Cl", "Cl", "Cl", "Cl", "Cl", "Cl", "Cl", "Cl"], "positions": [[-3.286, 10.529, 2.0], [2.319, 6.852, 2.0], [7.924, 3.174, 2.0], [4.985, 4.093, 2.448], [10.59, 0.416, 2.448], [-0.62, 7.771, 2.448], [4.385, 0.5, 2.553], [5.045, 7.855, 2.553], [-1.22, 4.177, 2.553], [-1.768, 9.662, 2.904], [3.837, 5.984, 2.904], [9.442, 2.306, 2.904], [2.559, 4.306, 2.949], [8.164, 0.628, 2.949], [-3.046, 7.983, 2.949], [3.79, 2.556, 3.16], [4.451, 9.911, 3.16], [-1.815, 6.234, 3.16], [0.645, 3.773, 3.445], [6.25, 0.095, 3.445], [6.91, 7.45, 3.445], [1.771, 1.988, 3.136], [2.431, 9.343, 3.136], [8.036, 5.665, 3.136], [0.579, 0.316, 3.425], [1.239, 7.671, 3.425], [6.844, 3.994, 3.425], [5.826, 2.098, 3.943], [6.486, 9.454, 3.943], [0.221, 5.776, 3.943], [0.09, 9.564, 4.154], [5.695, 5.886, 4.154], [-0.571, 2.208, 4.154], [-2.697, 10.416, 4.492], [2.908, 6.738, 4.492], [8.513, 3.06, 4.492], [3.704, 2.873, 5.14], [4.4, 10.253, 5.1], [-1.85, 6.601, 5.137], [1.042, 3.836, 5.511], [6.613, 0.175, 5.487], [7.299, 7.517, 5.483], [0.238, 0.283, 5.702], [0.892, 7.627, 5.756], [6.495, 3.962, 5.737], [5.452, 2.039, 6.042], [6.173, 9.363, 6.013], [-0.111, 5.707, 6.055], [4.208, 0.419, 6.274], [4.887, 7.781, 6.221], [-1.387, 4.113, 6.137], [0.379, 9.626, 6.309], [5.968, 5.936, 6.273], [-0.293, 2.244, 6.203], [-2.685, 10.837, 6.505], [2.926, 7.186, 6.448], [8.537, 3.557, 6.469], [-1.531, 9.023, 6.601], [4.027, 5.359, 6.522], [9.656, 1.714, 6.549], [2.795, 3.767, 6.8], [8.387, 0.128, 6.678], [-2.829, 7.456, 6.75], [1.693, 1.812, 7.126], [2.456, 9.216, 7.004], [8.05, 5.556, 7.002], [1.642, 5.587, 7.305], [7.204, 1.915, 7.226], [-3.96, 9.262, 7.214], [4.511, 2.913, 7.634], [5.177, 10.288, 7.512], [-1.106, 6.502, 7.674], [0.489, 10.08, 8.378], [6.058, 6.302, 8.328], [-2.381, 10.841, 8.669], [3.268, 7.311, 8.533], [8.618, 3.644, 8.542], [2.369, 3.674, 8.912], [8.15, 0.091, 8.762], [-3.151, 7.331, 8.876], [1.548, 1.654, 9.277], [2.186, 9.076, 9.126], [7.676, 5.369, 9.137], [0.21, 0.127, 9.445], [0.9, 7.48, 9.276], [6.493, 3.812, 9.732], [2.192, 5.704, 9.414], [7.537, 2.045, 9.296], [-3.61, 9.307, 9.522], [4.515, 3.251, 9.708], [5.213, 10.505, 9.468], [-1.046, 7.062, 9.607], [5.739, 1.413, 9.767], [6.296, 8.737, 9.447], [-0.594, 10.885, 9.95], [4.927, 7.239, 9.839], [2.673, 2.086, 13.749], [4.129, 5.248, 9.673], [3.348, 1.617, 10.062], [3.981, 9.096, 10.134], [-1.493, 8.915, 10.064], [1.334, 9.871, 11.308], [-3.937, 9.408, 11.862], [3.744, 0.092, 12.476], [0.363, 5.288, 10.972], [6.494, 6.325, 11.426], [3.033, 6.883, 11.593], [-2.497, 5.445, 10.977], [1.716, 4.13, 14.329], [4.361, 12.491, 11.007], [0.951, 2.138, 11.668], [-0.499, 2.994, 8.685], [4.334, 3.471, 12.216], [1.154, 0.662, 14.769], [4.353, 1.996, 15.34]], "held_atoms": [0, 1, 2, 3, 4, 5, 6, 7, 8, 9, 10, 11, 12, 13, 14, 15, 16, 17, 18, 19, 20, 21, 22, 23, 24, 25, 26, 27, 28, 29, 30, 31, 32, 33, 34, 35], "kicked_atoms": [96, 108, 113, 114], "direction_of_the_kick": [0, 0, 1], "moves_of_over_0.2_Å_by_the_end_of_the_trial_at_1.694_eV": {"Hf 80": [0.08, 0.04, 0.21], "Hf 89": [0.05, 0.06, 0.29], "Hf 96": [1.03, -0.64, 2.7], "O 98": [0.07, -0.07, 0.28], "Cl 101": [-0.23, 0.04, 0.07], "Cl 102": [0.54, 0.14, 0.0], "Cl 103": [0.47, -0.47, 2.76], "Cl 108": [0.55, -1.29, 1.07], "Cl 112": [-0.18, 0.24, 0.07], "Cl 113": [1.51, 0.06, 3.6], "Cl 114": [1.18, 0.65, 1.79]}}, "run_times": ["r²SCAN relaxation in VASP (115 atoms): 849 s on 32 vCPUs (AMD EPYC).", "single point in VASP (r²SCAN), 11 runs (110 to 115 atoms): 127 to 946 s each on 32 vCPUs (AMD EPYC, Intel Xeon).", "single points of a free atom or molecule in VASP, in several spin states (r²SCAN), 8 runs (4 to 5 atoms): 180 to 495 s each on 16 vCPUs (AMD EPYC, Intel Xeon).", "a leg of a r²SCAN trajectory in VASP, 17 runs (115 atoms): 264 to 5,014 s each on 32 vCPUs (AMD EPYC, Intel Xeon).", "single points in VASP (r²SCAN, r²SCAN+rVV10, PBEsol, RPBE), 2 runs (111 to 115 atoms): 374 to 485 s each on 32 vCPUs (AMD EPYC, Intel Xeon).", "single points of a free atom or molecule in VASP, in several spin states (r²SCAN, r²SCAN+rVV10, PBEsol, RPBE) (4 atoms): 349 s on 16 vCPUs (AMD EPYC).", "r²SCAN single point in VASP, with Bader's charges by critic2 (115 atoms): 149 s on 32 vCPUs (Intel Xeon).", "single points in VASP (r²SCAN, HSE06), 2 runs (111 to 115 atoms): 1,083 to 2,497 s each on 32 vCPUs (AMD EPYC, Intel Xeon).", "single points of a free atom or molecule in VASP, in several spin states (r²SCAN, HSE06) (4 atoms): 259 s on 16 vCPUs (AMD EPYC)."]}